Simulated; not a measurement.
{"formula": "CaPb3Cl4F4", "space_group": "P4mm", "property": "orbital make-up of the electronic states", "method": {"name": "r²SCAN, with Löwdin's projections of the states", "program": "our DFT code", "known_error": "In our tests on 61 crystals, our DFT code and VASP agreed within 0.05 eV on a centre and 1 point on a share nine times in ten, but another choice of orbitals often changes a share by 10 to 60% of itself, and typically moves a centre by 0.1 eV, or by 0.3 for an early metal's d and 0.7 for a metal's p."}, "notes": ["Our DFT code projects the states on free atoms' orbitals, made orthogonal by Löwdin's method, and our own script averages over energy, so counts and shares are approximate.", "A shell's centre is the mean energy of the middle 80% of its filled states, over all its element's atoms, and its marks are the means around their 10% and 90% points. Its count includes its share of the bonds, so a formally empty shell has one too.", "What a shell has below the lowest energy that is counted, as in the 2s bands of N, O and F, is left out, so its count can be short.", "Energies are from the valence-band top, and states are counted down to −12 eV, or −17 for Pb 6s. A shell may have gaps between its marks, so its centre is a mean and needn't be a level. Weight in a distant band can pull a mark far out, and the centre too.", "The shares of the highest filled and the lowest empty state are means over any states that are degenerate with them. Those within 0.3 eV can differ, since a flatter band nearby can outweigh that state.", "The rest of the states lies in shells that aren't named, such as most elements' outer s, or in no orbital, as between the atoms. Most metals' empty p shells aren't projected on, so their neighbours' counts and shares take in part of that weight.", "The empty d shell of Ca is projected on for the shares, and not for the counts.", "The d shell of Ca is wide enough to take in part of the neighbours' states, so its weight in the filled states can be too high.", "These states are calculated without spin–orbit coupling, which would split Pb 6p.", "The remaining notes are on the crystal's structure and ground state.", "Without spin–orbit coupling, the gap in r²SCAN of a halide of Tl or Pb is typically about 10% too narrow.", "With spin–orbit coupling a gap in r²SCAN is usually too narrow, so it needn't be nearer the real one than the gap without."], "structure": {"cell": {"a": 4.056, "c": 14.319}, "sites": [["Ca", "1a", 0, 0, 0], ["Pb", "1a", 0, 0, 0.4987], ["Pb", "1b", 0.5, 0.5, 0.1925], ["Pb", "1b", 0.5, 0.5, 0.7093], ["Cl", "1a", 0, 0, 0.2663], ["Cl", "1a", 0, 0, 0.7854], ["Cl", "1b", 0.5, 0.5, 0.4213], ["Cl", "1b", 0.5, 0.5, 0.9257], ["F", "2c", 0.5, 0, 0.0868], ["F", "2c", 0.5, 0, 0.6029]], "relaxed_in": "r²SCAN", "starting_structure": "a calculated one, made by putting other elements into a structure from the Materials Project or the Crystallography Open Database and relaxing it with the learned potential PET-OMat"}, "values": {"filled_shells": {"Pb 6s": {"electrons_per_atom": 1.9, "centre_eV": -5.15, "lower_mark_eV": -6.8, "upper_mark_eV": -0.4}, "Pb 6p": {"electrons_per_atom": 0.8, "centre_eV": -3.04, "lower_mark_eV": -4.1, "upper_mark_eV": -1.2}, "Cl 3p": {"electrons_per_atom": 5.5, "centre_eV": -1.29, "lower_mark_eV": -3.0, "upper_mark_eV": -0.4}, "F 2p": {"electrons_per_atom": 5.7, "centre_eV": -3.25, "lower_mark_eV": -4.7, "upper_mark_eV": -1.9}}, "shares_within_0.3_eV_of_the_valence_band_top_percent": {"Cl 3p": 68, "Pb 6s": 20, "F 2p": 11, "Pb 6p": 1, "the rest": 1}, "shares_within_0.3_eV_of_the_conduction_band_bottom_percent": {"Pb 6p": 82, "Cl 3p": 3, "F 2p": 1, "Ca 3d": 1, "Pb 6s": 1, "the rest": 12}, "shares_of_the_highest_filled_state_percent": {"Cl 3p": 63, "Pb 6s": 24, "F 2p": 12, "the rest": 1}, "shares_of_the_lowest_empty_state_percent": {"Pb 6p": 84, "Cl 3p": 2, "Pb 6s": 1, "the rest": 13}}, "ground_state": {"method": "r²SCAN", "program": "our DFT code", "energy_above_hull_meV_per_atom": 30, "magnetic_order": "none"}, "run_times": {"this_property": ["Our DFT code, r²SCAN single point with density of states, 2 runs (12 atoms, 108 k-points, 784-point k-mesh for the density of states): 31 to 33 s each on 16 vCPUs (Intel Xeon).", "Of these, the runs added for the analysis of the shells (methods run: r²SCAN) used 8.3 vCPU-minutes.", "Of these, the runs added for the analysis of the band edges (methods run: r²SCAN) used 8.8 vCPU-minutes.", "A calculation may also rest on runs that weren't added for it."]}}